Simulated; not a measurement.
{"formula": "Cs3RbMn2Br8", "space_group": "P-3m1", "property": "band gap", "method": {"name": "HSE06, without phonons or spin–orbit coupling", "program": "dft"}, "notes": ["Excitations within a partly filled d shell can absorb light far below this gap.", "The remaining notes are on the crystal's structure and ground state.", "r²SCAN+U+rVV10 can choose the wrong magnetic order, or give one to a crystal that really has none."], "caution": "The crystal's structure or ground state is in some doubt; see the notes after the results.", "values": {"band_gap_eV": 4.79, "gap_type": "direct", "valence_top_at": "Γ", "conduction_bottom_at": "Γ", "least_direct_gap_eV": 4.79, "sizes_of_the_largest_moments_within_atomic_spheres_μB": {"Mn": 4.38}}, "structure": {"cell": {"a": 7.974, "c": 10.251}, "sites": [["Cs", "1a", 0, 0, 0], ["Cs", "2d", "1/3", "2/3", 0.3901], ["Rb", "1b", 0, 0, 0.5], ["Mn", "2d", "1/3", "2/3", 0.8178], ["Br", "2d", "1/3", "2/3", 0.056], ["Br", "6i", 0.1708, 0.8292, 0.7079]], "relaxed_in": "r²SCAN+U+rVV10 (U = 1.7 eV on Mn)", "starting_structure": "a calculated one from the Alexandria database"}, "ground_state": {"method": "r²SCAN+U+rVV10", "program": "dft", "energy_above_hull_meV_per_atom": 84, "band_gap_eV": 4.15, "magnetic_order": "antiferromagnetic", "kind_of_order_is_decided_in_this_method": false}, "notes_on_the_results": {"notes": ["The remaining notes are on the crystal's structure and ground state.", "The magnetic order is undecided, since the lowest states are too close to rank with confidence.", "The gap depends on the order: in r²SCAN+U+rVV10 and on the same k-points, another state, with a net moment of 10.0 μB per formula unit, has a gap that is 0.11 eV narrower."], "on_the_method": {"known_error": "We have no test on such salts of divalent manganese, and in our tests on ten ionic halides without moments, to which it gave 4 to 6 eV, HSE06 was 1.1 to 2.6 eV narrower than the measured band gap."}}, "run_times": {"this_property": ["HSE06 single point with band energies (14 atoms, 18 k-points, bands at 2 k-points, spin-polarised): 84 s on 16 vCPUs (Intel Xeon)."]}}